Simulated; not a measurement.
{"formula": "Au2AgSn", "space_group": "Pmmn", "property": "orbital make-up of the electronic states", "method": {"name": "r²SCAN, with Löwdin's projections of the states", "program": "our DFT code", "known_error": "In our tests on 61 crystals, our DFT code and VASP agreed within 0.05 eV on a centre and 1 point on a share nine times in ten, but another choice of orbitals often changes a share by 10 to 60% of itself, and typically moves a centre by 0.1 eV, or by 0.3 for an early metal's d and 0.7 for a metal's p."}, "notes": ["Our DFT code projects the states on free atoms' orbitals, made orthogonal by Löwdin's method, and our own script averages over energy, so counts and shares are approximate.", "A shell's centre is the mean energy of the middle 80% of its filled states, over all its element's atoms, and its marks are the means around their 10% and 90% points. Its count includes its share of the bonds, so a formally empty shell has one too.", "Energies are from the Fermi level, and states are counted down to −12 eV, or −17 for Sn 5s and Sn 5p. A shell may have gaps between its marks, so its centre is a mean and needn't be a level. Weight in a distant band can pull a mark far out, and the centre too.", "Densities of states are of both spins, and are converged to about 5%, except beside narrow peaks and in dips. Those at the Fermi level are averaged over about 0.1 eV, so beside a steep edge they take in its tail.", "The rest of the states lies in shells that aren't named, such as most elements' outer s, or in no orbital, as between the atoms. Most metals' empty p shells aren't projected on, so their neighbours' counts and shares take in part of that weight.", "These states are calculated without spin–orbit coupling, which would split Au 5d and Sn 5p."], "structure": {"origin_choice": 2, "cell": {"a": 4.912, "b": 6.004, "c": 5.164}, "sites": [["Au", "4e", 0.25, 0.0006, 0.1892], ["Ag", "2a", 0.25, 0.25, 0.6993], ["Sn", "2b", 0.25, 0.75, 0.6871]], "relaxed_in": "r²SCAN", "starting_structure": "a calculated one from the Alexandria database"}, "values": {"filled_shells": {"Au 5d": {"electrons_per_atom": 9.7, "centre_eV": -4.65, "lower_mark_eV": -6.2, "upper_mark_eV": -3.1}, "Ag 4d": {"electrons_per_atom": 9.8, "centre_eV": -4.86, "lower_mark_eV": -6.2, "upper_mark_eV": -3.4}, "Sn 5s": {"electrons_per_atom": 1.7, "centre_eV": -7.2, "lower_mark_eV": -9.8, "upper_mark_eV": -1.1}, "Sn 5p": {"electrons_per_atom": 2.9, "centre_eV": -3.95, "lower_mark_eV": -6.9, "upper_mark_eV": -0.7}}, "states_at_the_fermi_level_per_eV_per_atom": 0.26, "mean_states_per_eV_per_atom_in_ranges_from_the_fermi_level": {"−1.5 to 0 eV": 0.35, "−0.3 to 0 eV": 0.28, "0 to 0.3 eV": 0.25, "0 to 1.5 eV": 0.26}, "shares_at_the_fermi_level_percent": {"Sn 5p": 38, "Au 5d": 14, "Sn 5s": 10, "Ag 4d": 4, "the rest": 33}, "states_at_the_fermi_level_per_eV_per_atom_of_its_element": {"Au 5d": 0.072, "Ag 4d": 0.044, "Sn 5s": 0.1, "Sn 5p": 0.4}}, "ground_state": {"method": "r²SCAN", "program": "our DFT code", "energy_above_hull_meV_per_atom": 62, "magnetic_order": "none"}, "notes_on_the_results": {"notes": ["Within 1.5 eV of the Fermi level the density of states, per eV and atom and averaged over about 0.1 eV, is highest (0.48) at the upper end of that range. Within 1.5 eV of the Fermi level it is lowest (0.20) at +1.05 eV."]}, "run_times": {"this_property": ["Our DFT code, r²SCAN single point with density of states (8 atoms, 294 k-points, 2,002-point k-mesh for the density of states): 18 s on 16 vCPUs (AMD EPYC)."]}}